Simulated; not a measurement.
{"formula": "GdPuCl6", "space_group": "C2", "property": "band gap", "method": {"name": "HSE06, without phonons or spin–orbit coupling", "program": "dft", "known_error": "We have no test on such magnets, and in our tests on four magnetic dioxides of actinides HSE06 missed the measured gap by 0.3 eV on average."}, "notes": ["The least direct gap is taken within one spin.", "Spin–orbit coupling, which is left out, splits a partly filled f shell, and may change this gap markedly.", "Coordinates of k are in the reciprocal axes of the conventional cell.", "The remaining notes are on the crystal's structure and ground state.", "A partly filled 5f shell has several states in r²SCAN, and a calculation can end in one that is up to 0.1 eV per atom above the lowest, with another gap and another ranking of the magnetic orders.", "r²SCAN puts the filled 5f levels of plutonium too high and the empty ones too low, so the real gap may be much wider than r²SCAN's, as it was by 1.5 to 2 eV in our tests of three dioxides.", "r²SCAN+rVV10 can choose the wrong magnetic order, or give one to a crystal that really has none."], "caution": "The crystal's structure or ground state is in some doubt; see the notes after the results.", "values": {"band_gap_eV": 3.59, "gap_type": "indirect, but nearly direct", "valence_top_at": "Γ", "conduction_bottom_at": "zone-boundary point k = (0, 1, 0)", "least_direct_gap_eV": 3.61, "least_direct_gap_at": "zone-boundary point k = (0, 1, 0)", "band_gap_with_spin_orbit_eV": null}, "structure": {"cell": {"a": 7.096, "b": 12.171, "c": 6.25, "beta": 112.18}, "sites": [["Gd", "2a", 0, 0, 0], ["Pu", "2a", 0, 0.6675, 0], ["Cl", "4c", 0.2257, 0.8357, 0.2553], ["Cl", "4c", 0.2372, 0.0085, 0.7541], ["Cl", "4c", 0.2445, 0.6545, 0.7498]], "relaxed_in": "r²SCAN+rVV10", "starting_structure": "a calculated one from the Open Quantum Materials Database"}, "ground_state": {"method": "r²SCAN+rVV10", "program": "dft", "energy_above_hull_meV_per_atom": 84, "band_gap_eV": 1.06, "band_gap_with_spin_orbit_eV": 0.93, "magnetic_order": "ferrimagnetic", "kind_of_order_is_decided_in_this_method": false}, "notes_on_the_results": {"notes": ["Both edges belong to the minority spin.", "HSE06 with spin–orbit coupling isn't set up here for magnets. The change that the coupling makes in r²SCAN+rVV10 would leave a gap of 3.46 eV, but what it does to this partly filled shell there needn't hold in HSE06.", "The remaining notes are on the crystal's structure and ground state.", "The ground state's moments on plutonium are the spins alone, without the orbital moments that spin–orbit coupling brings. The real moments on plutonium, and their order, may be quite different, or they may vanish.", "The magnetic order is undecided, since the lowest states are too close to rank with confidence."]}, "run_times": {"this_property": ["HSE06 single point with band energies, 2 runs (8 atoms, 30 k-points, bands at 4 k-points, spin-polarised): 2.5 to 4.7 min each on 16 vCPUs.", "PBEsol+U single point, 2 runs (8 atoms, 12 k-points, spin-polarised): 15 to 31 s each on 4 vCPUs (Intel Xeon).", "PBEsol+U search for the lowest filling of the orbitals (8 atoms, 12 k-points, spin-polarised, light settings): 58 s on 4 vCPUs (Intel Xeon).", "Together these used 2.0 vCPU-hours."]}}